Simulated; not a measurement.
{"formula": "Sc2TiInC", "space_group": "P4/mmm", "property": "optical response and colour of a metal", "method": {"name": "r²SCAN", "program": "dft", "known_error": "In our tests on 21 metals, its reflectance near 633 nm missed the measured one by 4 percentage points in the median, but by 19 to 28 in copper, TiN and AuAl₂, and in an earlier test by 38 in VN."}, "notes": ["The spectrum is that of independent particles, without local fields or spin–orbit coupling. The free electrons' damping isn't calculated, but taken as 0.1 eV. The transitions between bands are smeared by 0.1 eV, and their lifetimes, which would smooth peaks and dips, are left out.", "A reflectance is a flat surface's at normal incidence, and the colour is that of its mirror reflection in daylight. They and ε are means over polarisations. The film is free-standing and has that mean ε, and the sunlight is AM1.5G. The sphere is far smaller than the wavelength, and a value for a range is a mean over photon energy.", "These are the figures of the magnetic order that is given, and can change much with that order. The plasma energy and colour can be far off if the moments are false.", "The lowest plasmon is taken as the first energy at which ε₁ rises through zero with an ε₂ under 2, or under 5 if that zero is sharp. The strongest peak of energy loss can lie far higher."], "caution": "The crystal's structure or ground state is in some doubt; see the notes after the results.", "structure": {"cell": {"a": 4.513, "c": 4.283}, "sites": [["Sc", "2e", 0, 0.5, 0.5], ["Ti", "1a", 0, 0, 0], ["In", "1c", 0.5, 0.5, 0], ["C", "1b", 0, 0, 0.5]], "relaxed_in": "r²SCAN", "starting_structure": "a calculated one from the Alexandria database"}, "values": {"unscreened_plasma_energy_of_free_electrons_eV": 2.43, "polarisation_of_plasmon_and_onset": "along c", "lowest_plasmon_eV": 7.88, "interband_onset_eV": null, "reflectance_percent": {"450 nm": 53, "550 nm": 53, "633 nm": 49, "650 nm": 49}, "permittivity_at_633_nm": {"ε1": 14, "ε2": 20}, "interband_ε2": {"0.5 eV": 14, "0.75 eV": 4.2, "1 eV": 7.7, "1.25 eV": 14, "1.5 eV": 18, "2 eV": 20, "3 eV": 15, "5 eV": 8.7}, "colour_CIELAB": {"L*": 77, "a*": -3, "b*": 0, "C*": 3}, "sunlight_absorbed_by_an_opaque_piece_percent": 53, "daylight_through_a_10_nm_film_percent": 19, "width_of_hyperbolic_range_eV": null, "absorption_of_a_small_sphere_in_water_um2_per_um3": {"400 to 700 nm": 12, "700 to 1350 nm": 3.1}, "mean_interband_ε2_from_800_to_2500_nm": 11}, "ground_state": {"method": "r²SCAN", "program": "dft", "energy_above_hull_meV_per_atom": 32, "magnetic_order": "antiferromagnetic", "kind_of_order_is_decided_in_this_method": false}, "notes_on_the_results": {"notes": ["The free electrons' plasma energy is 2.43 eV (2.3 across c and 2.6 along c). The plasmon is given for light polarised along c, where the crystal conducts best. That polarisation's ε₁ first rises through zero at 0.60 eV, but with an ε₂ of 9.0 that is too damped to count as a plasmon. The lowest zero that is sharp, or has little loss, is the plasmon at 7.88 eV. By axis, the lowest plasmons are: none under 8 eV (a zero at 0.62 eV is too damped) across c and 7.88 eV (a zero at 0.60 eV is too damped) along c.", "Up to 8 eV, the mean ε₂ of the transitions between bands has a local peak of 26 at 2.2 eV. For light polarised along c, the ε₂ of the transitions between bands is already over 1 at 0.3 eV, the lowest energy that is looked at, so no onset is given. A clear window, in which it stays under 1 just above the plasmon, is looked for only where the plasmon lies under 5 eV.", "At 633 nm, depending on the polarisation, it reflects 50% across c and 47% along c, a contrast of 3 points.", "Between 0.5 and 5 eV, a small sphere of it in water absorbs with its most prominent peak at 0.56 eV, where its cross-section for each volume is 6.1 μm² per μm³ and ε is −1.8 + 5.4i for the polarisation that absorbs most. By 5 eV that cross-section has risen further, to 56. The sphere's plasmon needs ε₁ near −3.5 and a small ε₂.", "From 3.26 eV to 4.57 eV, ε₁ is negative for one polarisation and positive for another, and that is the widest of several such stretches. But to count as hyperbolic it has to be larger in size than ε₂ in both, and no such range is 0.05 eV wide. Within that stretch it comes nearest at 3.82 eV, where ε is −2.4 + 8.9i across c and 2.4 + 8.8i along c.", "The order of its spins splits polarisations that the structure makes alike, so its contrast between polarisations and any hyperbolic range may owe something to that order, and aren't given as values.", "The remaining notes are on the crystal's structure and ground state.", "The magnetic order is undecided, since the lowest states are too close to rank with confidence. Only some starts reach its moments, and DFT often gives such a metal moments that the real one lacks, so this one's may not be real."]}, "run_times": {"this_property": ["r²SCAN single point with independent-particle optics (10 atoms, 512 k-points, 134 bands, k·p interpolation between the k-points, spin-polarised): 69 s on 16 vCPUs (AMD EPYC)."]}}